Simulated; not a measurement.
{"formula": "LaRu2", "space_group": "Fd-3m", "property": "a calculation that gave no result", "of": "the formation energy and the cohesive energy", "method": {"name": "the RPA on formation and cohesion, starting from the crystal as relaxed in r²SCAN", "program": "VASP 6.6.1", "in_general": "Exact exchange plus correlation in the random-phase approximation (RPA), on r²SCAN's orbitals, for the relaxed crystal, its elements and most free atoms, without vibrations. It takes metals and magnets. In our tests it missed 41 measured formation enthalpies by 0.05 eV per atom on average, and r²SCAN by 0.07. Twelve light insulators' cohesive energies were 0.1 to 0.4 eV per atom below the measurements in Goldzak et al. (2022). VASP gives the exchange and correlation energies. In a second check, our DFT code repeats them for the crystal and most elements, but no free atom. Our own scripts combine and extrapolate runs with several cutoffs, k-meshes, boxes and frozen cores."}, "notes": ["Its times may leave out other runs that it had begun."], "structure": {"origin_choice": 2, "cell": {"a": 7.69}, "sites": [["La", "8a", 0.125, 0.125, 0.125], ["Ru", "16d", 0.5, 0.5, 0.5]], "relaxed_in": "r²SCAN", "starting_structure": "a measured one from the Crystallography Open Database"}, "notes_on_the_results": {"notes": ["With the coarse k-mesh and low cutoff of one of the RPA's runs, r²SCAN gives it other moments than with fine settings."]}, "run_times": {"this_calculation": ["Choice of k-meshes: 1 s on 4 vCPUs (AMD EPYC).", "VASP, r²SCAN ground state, 2 runs (12 atoms, spin-polarised): 2.0 min (2×2×2 k-mesh) and 47 min (864 k-points) on 16 vCPUs.", "Together these used 13 vCPU-hours."]}}